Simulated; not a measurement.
{"formula": "BaCrPdAs2", "space_group": "I-4m2", "property": "altermagnetism and spin splitting", "method": {"name": "r²SCAN", "program": "dft", "known_error": "Its classing of a given order agreed with a second analysis for all 137 antiferromagnets in our tests, so it is as sure as the calculated order and structure."}, "notes": ["The remaining notes are on the crystal's structure and ground state.", "r²SCAN can give a metal moments that are too large, or that the real one lacks, and can choose the wrong order."], "caution": "The crystal's structure or ground state is in some doubt; see the notes after the results.", "structure": {"cell": {"a": 4.174, "c": 12.932}, "sites": [["Ba", "2a", 0, 0, 0], ["Cr", "2c", 0, 0.5, 0.25], ["Pd", "2d", 0, 0.5, 0.75], ["As", "4e", 0, 0, 0.3582]], "relaxed_in": "r²SCAN", "starting_structure": "a calculated one, made by putting other elements into a structure from the Materials Project or the Crystallography Open Database and relaxing it with the learned potential PET-OMat"}, "values": {"is_altermagnet": false, "largest_spin_moment_within_a_sphere_μB": 3.02}, "ground_state": {"method": "r²SCAN", "program": "dft", "energy_above_hull_meV_per_atom": 0, "magnetic_order": "antiferromagnetic"}, "notes_on_the_results": {"notes": ["In the calculated order, spins are parallel out to 5.90 Å, and opposed in all of the Cr–Cr pairs at 7.11 Å and in none at 8.35 Å. The real crystal's pattern can be another.", "It isn't an altermagnet, since a translation takes one spin's atoms to the other's, which makes the two spins' bands the same at every k-point. None of the orders that were searched is one.", "The remaining notes are on the crystal's structure and ground state.", "Against the structure on which the magnetic orders were first compared, the lowest one's relaxation strains the crystal by up to 2.7%."]}}